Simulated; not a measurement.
{"material": "RuO₂ on AlN(000-1)", "family": "contacts to nitride semiconductors", "design": {"semiconductor": "AlN", "face": "(000-1)", "contact": "RuO2"}, "name": "RuO₂ on AlN(000-1)", "semiconductor": "AlN", "semiconductor_face": "(000-1)", "contact": "RuO2", "contact_structure": "rutile type", "contact_space_group": "P4_2/mnm", "spin": "none, so any magnetic order is left out", "terminating_element": null, "segregated_element": null, "method": "Periodic cells of alternating semiconductor and contact, each with two interfaces and its own orientation of the contact, which takes the strain. The learned potential PET-MAD chose each cell's endings and arrangement. Our DFT code then relaxed all but the semiconductor's middle in r²SCAN (PAW, 480 eV). A barrier joins r²SCAN's Fermi level to the bulk's HSE06 band edges through the electrostatic potential in that middle, with spin–orbit coupling in the valence edge. It is the named face's, and the interface energy is the mean of that face's and the opposite one's. The interface energy is against the bulk semiconductor and the strained contact, whose strain energy is the learned potential's, at the chemical potentials given, which are in the middle of any range that is left free, and against the pure element for any added atoms. That with no reservoir has each cell at the potentials that favour it least, of those that the two crystals allow. A relaxation has settled once its forces are under 0.12 eV/Å and the next step promises under 0.03 eV, or once they are under 0.35 eV/Å and two steps have gained under 0.03 eV.", "check_against_measurements": {"summary": "This method failed its comparison with measurements on such contacts. Against published electron barriers of 13 contacts on GaN and AlN, it was 1.16 eV off (root mean square), though studies of n-type and p-type layers differ by more than that among themselves. Within one study, the difference between two contacts was 1.00 eV off, which is worse than the 0.42 eV of predicting none. AlGaN₂, BN, most compounds and interface energies are unchecked. That comparison came before the search was made to favour stoichiometric faces, and a rerun of most of its cases was still worse than predicting none. The calculated gaps of GaN and AlN are 3.15 and 5.61 eV, against a measured 3.43 (Liu et al., MRS Proceedings) and 6.02 (Physical Review B 82, 075208, 2010). So these values are this method's, and aren't known to be a real contact's.", "properties": {}}, "notes": ["on this polar face the barrier is rough, as the potential's slope in the semiconductor's middle is followed in a straight line to the face", "every interface is clean and at 0 K; the search lets the outer 3 to 4 Å of each crystal mix, which for a reactive metal can take up most or all of the contact, as that may be only 11 Å thick", "the search is short and can miss the lowest arrangement, and the barriers have no image lowering or band bending", "the k-mesh is shifted to leave out the zone's centre, so states at a band's very edge aren't sampled; a negative barrier means that the Fermi level lies in the band, and its size is rough", "VASP supplied the band edges' small steps from the k-mesh to the true extrema, and the spin–orbit shift", "in choosing the cells, any more or less N than a stoichiometric face has was priced at whichever end of the semiconductor's range of chemical potentials favours it least", "the search could add or remove outer atoms, so the element that meets the contact needn't be the one that usually ends this face"], "caution": "Some of these results are doubtful; see the notes after them.", "electron_barrier_eV": 3.9, "hole_barrier_eV": 1.71, "hse06_band_gap_eV": 5.61, "interface_energy_J_per_m2": -3.01, "interface_energy_with_no_reservoir_J_per_m2": 0.1, "values_are": "means over the cells", "cells_without_a_result": 0, "barrier_standard_error_eV": 0.27, "barrier_standard_error_is": "from the 0.27 eV by which such a contact's cells usually scatter", "chemical_potentials_against_the_elements_eV": {"Al": -1.63, "N": -1.63, "Ru": -1.77, "O": -0.89}, "cells": [{"contact_face": "(101)", "contact_strains_percent": [4.0, -1.3], "area_angstrom2": 50.1, "formula": "Al55N48O41Ru16", "electron_barrier_eV": 3.9, "hole_barrier_eV": 1.71, "interface_energy_J_per_m2": -3.01, "rough_electron_barrier_at_the_opposite_face_eV": 4.58, "k_mesh": [6, 4, 1], "largest_force_eV_per_angstrom": 0.166, "relaxation_settled": true, "thickest_mixed_layer_angstrom": 0.8, "contact_atoms": 57, "contact_atoms_over_3.6_angstrom_from_the_semiconductors": 25, "structure_from_the_learned_potential": {"lattice_angstrom": [[4.659, 2.69, 0.0], [-4.659, 8.069, 0.0], [1.277, -1.464, 33.229]], "species": ["O", "O", "O", "O", "Ru", "Ru", "Ru", "Ru", "O", "O", "Al", "O", "O", "O", "O", "O", "O", "Al", "Al", "Al", "Al", "Al", "Al", "N", "N", "N", "N", "N", "N", "Al", "Al", "Al", "Al", "Al", "Al", "N", "N", "N", "N", "N", "N", "Al", "Al", "Al", "Al", "Al", "Al", "N", "N", "N", "N", "N", "N", "Al", "Al", "Al", "Al", "Al", "Al", "N", "N", "N", "N", "N", "N", "Al", "Al", "Al", "Al", "Al", "Al", "N", "N", "N", "N", "N", "N", "Al", "Al", "Al", "Al", "Al", "Al", "N", "N", "N", "N", "N", "N", "Al", "Al", "Al", "Al", "Al", "Al", "N", "N", "N", "N", "N", "N", "Al", "Al", "Al", "Al", "Al", "Al", "N", "N", "N", "N", "N", "N", "Al", "Al", "Al", "Al", "Al", "O", "O", "Al", "O", "O", "O", "O", "O", "O", "O", "O", "Ru", "Ru", "Ru", "Ru", "O", "O", "O", "O", "O", "O", "O", "Ru", "Ru", "Ru", "Ru", "O", "O", "O", "O", "O", "O", "O", "O", "Ru", "Ru", "Ru", "Ru", "O", "O", "O", "O"], "cartesian_positions_angstrom": [[0.388, 8.704, -14.166], [-1.687, 6.867, -14.164], [0.731, 2.787, -14.143], [2.596, 4.668, -14.039], [-0.893, 3.584, -13.442], [0.114, 6.992, -13.41], [2.562, 2.612, -13.392], [-3.342, 7.563, -13.336], [-2.396, 9.023, -12.72], [1.964, 6.856, -12.709], [1.82, 5.036, -12.406], [4.322, 2.652, -12.362], [0.008, 5.179, -12.318], [-1.12, 2.589, -11.782], [1.724, 3.364, -11.798], [-0.205, 7.644, -11.661], [-2.873, 6.881, -11.595], [1.375, 8.133, -10.495], [-1.61, 7.911, -10.458], [-4.663, 8.031, -10.424], [-0.074, 5.384, -10.299], [1.606, 2.754, -10.139], [-1.439, 2.702, -10.04], [1.539, 6.265, -9.799], [1.54, 0.909, -9.787], [-1.596, 6.175, -9.644], [-0.114, 9.001, -9.655], [3.194, 3.581, -9.588], [0.064, 3.654, -9.564], [1.525, 6.3, -7.835], [-3.104, 8.941, -7.845], [-0.029, 8.97, -7.807], [-1.576, 6.259, -7.792], [3.147, 3.568, -7.728], [0.028, 3.623, -7.704], [3.092, 5.398, -7.197], [-1.572, 8.059, -7.182], [1.528, 8.063, -7.179], [1.57, 2.666, -7.174], [0.004, 5.41, -7.148], [-4.629, 8.063, -7.146], [1.545, 8.068, -5.289], [-1.558, 8.067, -5.292], [3.096, 5.387, -5.287], [0.001, 5.395, -5.268], [0.014, -0.005, -5.27], [1.559, 2.676, -5.278], [-0.005, 8.96, -4.675], [1.558, 0.894, -4.666], [1.555, 6.28, -4.67], [-1.561, 6.276, -4.677], [3.108, 3.589, -4.686], [0.001, 3.586, -4.69], [0.0, 8.966, -2.781], [1.553, 0.897, -2.781], [1.553, 6.276, -2.781], [-1.553, 6.276, -2.781], [3.106, 3.586, -2.781], [0.0, 3.586, -2.781], [1.553, 8.069, -2.193], [-1.553, 8.069, -2.193], [3.106, 5.38, -2.193], [0.0, 5.38, -2.193], [0.0, 0.0, -2.193], [1.553, 2.69, -2.193], [1.553, 8.069, -0.294], [-1.553, 8.069, -0.294], [3.106, 5.38, -0.294], [0.0, 5.38, -0.294], [0.0, 0.0, -0.294], [1.553, 2.69, -0.294], [0.0, 8.966, 0.294], [1.553, 0.897, 0.294], [1.553, 6.276, 0.294], [-1.553, 6.276, 0.294], [3.106, 3.586, 0.294], [0.0, 3.586, 0.294], [0.0, 8.966, 2.193], [1.553, 0.897, 2.193], [1.553, 6.276, 2.193], [-1.553, 6.276, 2.193], [3.106, 3.586, 2.193], [0.0, 3.586, 2.193], [1.553, 8.069, 2.781], [-1.553, 8.069, 2.781], [3.106, 5.38, 2.781], [0.0, 5.38, 2.781], [0.0, 0.0, 2.781], [1.553, 2.69, 2.781], [1.558, 8.055, 4.673], [-1.542, 8.073, 4.696], [3.097, 5.369, 4.692], [-0.004, 5.38, 4.685], [0.004, 0.005, 4.681], [1.553, 2.703, 4.684], [0.03, 8.968, 5.246], [1.556, 0.912, 5.232], [1.545, 6.268, 5.298], [-1.561, 6.263, 5.266], [3.109, 3.581, 5.285], [-0.019, 3.591, 5.269], [1.552, 0.929, 7.124], [0.08, 8.982, 7.152], [-0.043, 3.582, 7.166], [-1.59, 6.262, 7.169], [3.127, 3.553, 7.218], [1.546, 6.268, 7.22], [-1.513, 8.098, 7.596], [1.501, 2.714, 7.73], [-4.587, 8.073, 7.736], [3.092, 5.347, 7.805], [-0.041, 5.386, 7.798], [1.555, 8.03, 7.861], [-1.436, 8.244, 9.408], [1.534, 2.726, 9.631], [-0.26, 5.338, 9.648], [3.028, 5.134, 9.701], [-4.489, 8.142, 9.746], [3.177, 3.261, 9.849], [-2.89, 8.989, 9.91], [1.557, 8.049, 9.962], [-1.678, 6.611, 9.974], [0.033, 9.035, 9.943], [-1.66, 4.251, 10.134], [1.3, 4.566, 10.158], [-0.016, 2.419, 10.459], [0.505, 6.629, 10.912], [0.207, 0.156, 11.818], [-3.058, 5.845, 11.928], [-1.197, 6.122, 12.006], [1.289, 5.318, 12.203], [0.257, 1.969, 12.416], [0.108, 9.348, 12.847], [-1.398, 2.724, 12.876], [1.238, 3.563, 12.976], [-1.057, 7.811, 12.999], [-1.257, 5.483, 13.89], [0.941, 1.398, 14.132], [1.244, 6.313, 13.904], [3.582, 2.265, 14.139], [-0.386, 7.059, 14.74], [1.917, 2.986, 14.802], [-3.918, 7.695, 14.913], [-1.595, 3.675, 14.674], [0.579, 8.585, 15.568], [2.85, 4.596, 15.521], [-2.042, 7.739, 15.526], [0.238, 3.72, 15.495], [0.208, 6.351, 16.498], [2.459, 2.36, 16.586], [-1.856, 4.53, 16.468], [0.392, 0.514, 16.674], [1.166, 7.905, 17.274], [3.399, 3.941, 17.321], [-2.384, 8.585, 17.298], [-0.062, 4.574, 17.27], [-2.612, 6.797, 18.082], [-0.204, 2.803, 18.05], [-0.507, 8.58, 18.022], [1.761, 4.642, 18.082]]}, "structure_relaxed_in_r2scan": {"lattice_angstrom": [[4.659, 2.69, 0.0], [-4.659, 8.069, 0.0], [1.227, -1.47, 33.211]], "species": ["O", "O", "O", "O", "Ru", "Ru", "Ru", "Ru", "O", "O", "Al", "O", "O", "O", "O", "O", "O", "Al", "Al", "Al", "Al", "Al", "Al", "N", "N", "N", "N", "N", "N", "Al", "Al", "Al", "Al", "Al", "Al", "N", "N", "N", "N", "N", "N", "Al", "Al", "Al", "Al", "Al", "Al", "N", "N", "N", "N", "N", "N", "Al", "Al", "Al", "Al", "Al", "Al", "N", "N", "N", "N", "N", "N", "Al", "Al", "Al", "Al", "Al", "Al", "N", "N", "N", "N", "N", "N", "Al", "Al", "Al", "Al", "Al", "Al", "N", "N", "N", "N", "N", "N", "Al", "Al", "Al", "Al", "Al", "Al", "N", "N", "N", "N", "N", "N", "Al", "Al", "Al", "Al", "Al", "Al", "N", "N", "N", "N", "N", "N", "Al", "Al", "Al", "Al", "Al", "O", "O", "Al", "O", "O", "O", "O", "O", "O", "O", "O", "Ru", "Ru", "Ru", "Ru", "O", "O", "O", "O", "O", "O", "O", "Ru", "Ru", "Ru", "Ru", "O", "O", "O", "O", "O", "O", "O", "O", "Ru", "Ru", "Ru", "Ru", "O", "O", "O", "O"], "cartesian_positions_angstrom": [[0.434, 8.682, -14.167], [-1.639, 6.844, -14.128], [0.747, 2.755, -14.128], [2.628, 4.618, -14.021], [-0.848, 3.538, -13.428], [0.156, 6.982, -13.374], [2.59, 2.59, -13.391], [-3.318, 7.53, -13.309], [-2.347, 8.995, -12.763], [2.007, 6.824, -12.771], [1.838, 5.003, -12.376], [4.344, 2.628, -12.359], [0.031, 5.17, -12.323], [-1.132, 2.55, -11.75], [1.707, 3.324, -11.806], [-0.221, 7.64, -11.661], [-2.832, 6.816, -11.613], [1.389, 8.147, -10.431], [-1.598, 7.908, -10.425], [-4.686, 8.046, -10.388], [-0.071, 5.38, -10.266], [1.601, 2.743, -10.128], [-1.432, 2.707, -10.012], [1.542, 6.27, -9.805], [1.54, 0.897, -9.8], [-1.591, 6.173, -9.62], [-0.116, 9.008, -9.646], [3.178, 3.584, -9.577], [0.072, 3.654, -9.554], [1.527, 6.3, -7.813], [-3.103, 8.94, -7.833], [-0.029, 8.972, -7.787], [-1.573, 6.261, -7.763], [3.143, 3.566, -7.713], [0.03, 3.621, -7.689], [3.095, 5.398, -7.199], [-1.571, 8.061, -7.18], [1.527, 8.063, -7.178], [1.569, 2.664, -7.172], [0.008, 5.408, -7.146], [-4.629, 8.065, -7.148], [1.544, 8.068, -5.281], [-1.559, 8.069, -5.284], [3.096, 5.387, -5.28], [0.001, 5.395, -5.26], [0.015, -0.004, -5.265], [1.559, 2.674, -5.271], [-0.006, 8.962, -4.676], [1.557, 0.895, -4.665], [1.555, 6.28, -4.67], [-1.561, 6.276, -4.678], [3.108, 3.59, -4.688], [0.001, 3.586, -4.691], [0.0, 8.966, -2.781], [1.553, 0.897, -2.781], [1.553, 6.276, -2.781], [-1.553, 6.276, -2.781], [3.106, 3.586, -2.781], [0.0, 3.586, -2.781], [1.553, 8.069, -2.193], [-1.553, 8.069, -2.193], [3.106, 5.38, -2.193], [0.0, 5.38, -2.193], [0.0, 0.0, -2.193], [1.553, 2.69, -2.193], [1.553, 8.069, -0.294], [-1.553, 8.069, -0.294], [3.106, 5.38, -0.294], [0.0, 5.38, -0.294], [0.0, 0.0, -0.294], [1.553, 2.69, -0.294], [0.0, 8.966, 0.294], [1.553, 0.897, 0.294], [1.553, 6.276, 0.294], [-1.553, 6.276, 0.294], [3.106, 3.586, 0.294], [0.0, 3.586, 0.294], [0.0, 8.966, 2.193], [1.553, 0.897, 2.193], [1.553, 6.276, 2.193], [-1.553, 6.276, 2.193], [3.106, 3.586, 2.193], [0.0, 3.586, 2.193], [1.553, 8.069, 2.781], [-1.553, 8.069, 2.781], [3.106, 5.38, 2.781], [0.0, 5.38, 2.781], [0.0, 0.0, 2.781], [1.553, 2.69, 2.781], [1.556, 8.059, 4.668], [-1.547, 8.074, 4.686], [3.097, 5.372, 4.685], [-0.008, 5.381, 4.68], [0.005, 0.006, 4.672], [1.552, 2.703, 4.679], [0.025, 8.97, 5.253], [1.556, 0.912, 5.24], [1.543, 6.27, 5.3], [-1.565, 6.267, 5.277], [3.111, 3.582, 5.286], [-0.017, 3.594, 5.273], [1.553, 0.93, 7.124], [0.067, 8.986, 7.143], [-0.041, 3.585, 7.162], [-1.588, 6.271, 7.17], [3.129, 3.558, 7.204], [1.541, 6.262, 7.209], [-1.514, 8.104, 7.63], [1.507, 2.718, 7.731], [-4.587, 8.072, 7.753], [3.091, 5.351, 7.805], [-0.046, 5.388, 7.81], [1.544, 8.031, 7.867], [-1.441, 8.256, 9.445], [1.546, 2.745, 9.628], [-0.264, 5.336, 9.663], [3.027, 5.142, 9.7], [-4.484, 8.154, 9.742], [3.187, 3.272, 9.874], [-2.892, 9.009, 9.935], [1.55, 8.037, 9.888], [-1.72, 6.62, 10.001], [0.038, 9.042, 10.003], [-1.672, 4.258, 10.158], [1.308, 4.588, 10.162], [-0.012, 2.466, 10.446], [0.485, 6.638, 10.899], [0.195, 0.202, 11.807], [-3.029, 5.809, 12.064], [-1.216, 6.134, 12.021], [1.277, 5.311, 12.225], [0.219, 2.01, 12.413], [0.113, 9.4, 12.813], [-1.402, 2.762, 12.893], [1.287, 3.544, 12.964], [-0.974, 7.781, 13.015], [-1.216, 5.448, 13.912], [0.894, 1.409, 14.139], [1.243, 6.286, 13.927], [3.561, 2.262, 14.161], [-0.359, 7.02, 14.768], [1.911, 2.97, 14.813], [-3.885, 7.661, 14.888], [-1.586, 3.663, 14.7], [0.577, 8.558, 15.552], [2.856, 4.577, 15.523], [-2.028, 7.689, 15.498], [0.254, 3.707, 15.502], [0.181, 6.294, 16.507], [2.43, 2.31, 16.589], [-1.882, 4.501, 16.49], [0.35, 0.482, 16.696], [1.152, 7.865, 17.272], [3.375, 3.897, 17.324], [-2.417, 8.536, 17.283], [-0.085, 4.544, 17.288], [-2.623, 6.763, 18.083], [-0.216, 2.769, 18.039], [-0.517, 8.563, 18.0], [1.756, 4.624, 18.092]]}}], "notes_on_the_results": {"notes": ["a negative interface energy may mean that the two crystals gain by reacting, or may come from where a free chemical potential was put in its range. The barrier is that of the arrangements found, and another search could give a different one", "the search could add or remove atoms at the chemical potentials given, as if from a reservoir, and the interface energy includes what that gained; had the two crystals been their only source, with pure elements left over, the same cells would give 0.10 J/m², or less if those elements reacted in turn"]}, "run_times": ["structure search with the learned potential PET-MAD (160 atoms): 964 s on 16 vCPUs (AMD EPYC).", "r²SCAN relaxation in our DFT code (160 atoms): 350 s on 16 vCPUs (AMD EPYC).", "r²SCAN single point in our DFT code (160 atoms): 1,370 s on 16 vCPUs (Intel Xeon)."]}